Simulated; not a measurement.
{"formula": "La5Si3O", "space_group": "I4/mcm", "property": "surface energy and work function", "of": {"face": "(1 0 0)", "termination": "2 La, with Si at 0.38 Å beneath it as cut"}, "method": {"name": "r²SCAN on a slab", "program": "dft", "known_error": "In our r²SCAN tests on four faces of Fe and Ni, work functions were 0.25 to 1.0 eV too low, and Fe's mean surface energy matched measurement; other magnets' are untested."}, "notes": ["The slab was started in the crystal's magnetic order, and no other was tried at the face.", "The surface stress is rough: in our test on one face of a metal, it went from 0.8 to 1.9 N/m with the mesh and the thickness.", "The cut breaks 17.2 La–Si (3.25 to 3.37 Å) and 10.3 La–La (3.53 to 3.70 Å) bonds per nm², for the two new faces together.", "The slab is bare and stoichiometric. A learned potential (PET-OMat) chose its cut and starting positions, from which r²SCAN relaxed it, with its middle held. A reconstruction may have been missed, and no other thickness was tried."], "caution": "The crystal's structure or ground state is in some doubt; see the notes after the results.", "values": {"surface_energy_J_per_m2": 0.79, "work_function_eV": 2.22, "tensile_surface_stress_averaged_over_directions_N_per_m": 0.8, "outer_atoms_move_out_from_slab_middle_A": {"La": -0.13}}, "structure": {"cell": {"a": 8.116, "c": 14.296}, "sites": [["La", "4c", 0, 0, 0], ["La", "16l", 0.1638, 0.6638, 0.1478], ["Si", "4a", 0, 0, 0.25], ["Si", "8h", 0.3824, 0.8824, 0], ["O", "4b", 0, 0.5, 0.25]], "relaxed_in": "r²SCAN", "starting_structure": "a calculated one from the Alexandria database", "slab": {"atoms": 54, "thickness_A": 12.2, "surface_cell": {"a": 8.12, "b": 14.3, "gamma": 90.0}}}, "ground_state": {"method": "r²SCAN", "program": "dft", "energy_above_hull_meV_per_atom": 18, "magnetic_order": "ferromagnetic"}, "notes_on_the_results": {"notes": ["The remaining notes are on the crystal's structure and ground state.", "DFT often gives a metal weak moments that the real one lacks, so this one's may not be real."]}, "run_times": {"this_property": ["The learned potential PET-OMat, first guess at the structure, which DFT may not use (18 atoms): 10 s on 4 vCPUs (AMD EPYC).", "The learned potential PET-OMat, screening and relaxations of candidate slabs, 3 runs (at most 96 atoms): from 2.2 min (1 face) to 5.8 min (12 faces) on 16 vCPUs, summing to 10 min.", "r²SCAN relaxation in a fixed cell, 6 runs (spin-polarised, cell with vacuum): from 1.9 min (54 atoms, 15 k-points, 5 steps) to 15 min (72 atoms, 12 k-points, 9 steps) on 16 vCPUs (AMD EPYC), summing to 40 min.", "r²SCAN single point, 9 runs (spin-polarised): from 2.7 min (18 atoms, 448 k-points) to 13 min (72 atoms, 24 k-points, cell with vacuum) on 16 vCPUs (AMD EPYC), summing to 50 min.", "Together these used 27 vCPU-hours.", "These runs were for 5 cuts of its faces together."]}}